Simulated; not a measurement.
{"formula": "SiC", "space_group": "F-43m", "property": "point defect", "of": {"defect": "Ta on Si's site"}, "method": {"name": "HSE06 supercell at one k-point, with the atoms relaxed from where r²SCAN left them after a search in PBEsol, and corrected for its size, with r²SCAN's changes of energy in a larger supercell of 144 atoms", "program": "VASP 6.6.1, with our DFT code for the band gap and the permittivities, and pydefect 0.10.1 for the correction", "known_error": "Twenty donors' levels were 0.13 eV from measured ones on average, but the eight deeper than 0.1 eV were 0.3 off and the worst 1.2; those tests had no larger supercell and no relaxation in the hybrid. This method failed a later check on impurities of many sorts, though it would have passed without the cases in Ge. It missed 11 of 52 measured levels, and we allowed at most a fifth. With each missed one put at a band edge, it was off by 17% of the gap on average, and a guess of mid-gap by 24%. That leaves out 54 more, which it hadn't settled or hadn't been run for. Of the 33 in hosts other than Ge it missed 2, and was off by 9%, against that guess's 24%."}, "notes": ["Charges from +1 to −1 were calculated, in a supercell of 72 atoms whose images lie 9.7 Å apart. There, at one mean-value k-point, away from Γ, VASP relaxed ten defect structures with PBEsol, and then, with r²SCAN, the best at each charge that the defect held. A relaxation stops, often at its first step in the second functional, once it is predicted to gain under 4 meV more in the first or 8 meV in the second, and that gain is counted. One that runs out of steps may have up to 50 meV left. The size correction (after Kumagai and Oba) uses a static permittivity of 9.8.", "Only the nearest neighbours are listed, so longer bonds may be left out.", "A shallow level's depth isn't the hybrid's own, since the model takes its mass and permittivity from the study in r²SCAN.", "Spin–orbit coupling is left out, though it is strong in the 5d shell of Ta, so any level or spin that involves that shell is less sure.", "The remaining notes are on the crystal's structure and ground state.", "The gap in r²SCAN is typically 20 to 30% too narrow, by our tests."], "values": {"host_band_gap_eV": 2.23, "stable_charges": [1, 0], "further_charges_may_be_stable": true, "transition_levels": [{"charges": "+1/0", "above_valence_band_eV": 2.19, "below_conduction_band_eV": 0.04, "kind": "shallow donor"}]}, "structure": {"cell": {"a": 4.356}, "sites": [["Si", "4a", 0, 0, 0], ["C", "4c", 0.25, 0.25, 0.25]], "relaxed_in": "r²SCAN", "starting_structure": "a measured one from the Crystallography Open Database"}, "ground_state": {"method": "r²SCAN", "program": "our DFT code", "energy_above_hull_meV_per_atom": 0, "magnetic_order": "none"}, "notes_on_the_results": {"notes": ["VASP then relaxed the perfect cell and three of the defect's structures in HSE06, on the same lattice. The perfect cell's atoms hardly moved. The valence-band top is the perfect cell's highest level, moved by r²SCAN's step from its k-point to the true top, and the gap of 2.2 eV is HSE06's by our DFT code.", "With r²SCAN, VASP also relaxed the states that are stable or nearly so in a larger supercell, of 144 atoms whose images lie 12.7 Å apart, and corrected them likewise. That changed their energies by −0.01 eV at +1. HSE06 wasn't run in that cell, and its energies at those charges are given the same changes.", "As the Fermi level rises through the gap, the defect's charge goes from +1 to 0. (+1/0) is shallow: no deeper state of its electron was found, and a hydrogen-like model with a calculated band mass of 0.29 free-electron masses binds it by roughly 0.042 eV. No negative state was found to be stable in the gap (though the crossing (+1/−1) lies only 0.40 eV inside the conduction band).", "Counting from the valence-band top, the study from r²SCAN's energies, in the same gap, has (+1/0) shallow, about 0.042 eV from the conduction-band bottom by a hydrogen-like model.", "At a charge of +1, it has 4 C at 2.02 Å, where Si had 4 C at 1.89 Å.", "The defect's own relaxation in HSE06 gained 0.00 eV at +1, 0.00 eV at 0 and 0.00 eV at −1.", "Where Ta has a partly filled d or f shell, its levels are less sure, since its starting structures and spins come from semilocal functionals, and a hybrid too can misplace such a shell. At a charge of −1 the extra electrons spread widely from each of the search's usual starting structures that settled in PBEsol, whose conduction band lies too low. So three distorted starting structures were relaxed again at a k-point where that band lies 0.87 eV higher. None gave a settled structure with those electrons localised in the gap. A DX centre isn't ruled out.", "The functionals r²SCAN, HSE06 and DD-RSH-CAM agree that this defect can turn positive (a donor level), and that it is stable at a charge of +1 and 0. A level counts here however deep it is, and needn't dope the crystal. Further charges may be stable in each. The one level that can be compared is (+1/0): r²SCAN, HSE06 and DD-RSH-CAM make it shallow by the same hydrogen-like model, and differ by under 1% of the gap. These results aren't independent: each hybrid starts from r²SCAN's structures and spins and tries no other charge, and r²SCAN takes HSE06's band edges.", "Across a series of dopants on Si's site in this crystal, r²SCAN, HSE06 and DD-RSH-CAM mostly agree on the trend of the levels that all three give as values. Among 16 dopants, 63 pairs of those levels have the same charges and lie at least 5% of the gap apart in some functional, and all three put 58 of these pairs in the same order. That leaves out any level that one of them doesn't settle, on which they may agree less. On whether a dopant can turn positive, negative, both or neither anywhere in the gap, they agree for 14 of the 20 whose stable charges all three give."]}, "run_times": {"this_property": ["Our DFT code, r²SCAN single point (2 atoms, 432 k-points): 3 s on 4 vCPUs (AMD EPYC).", "Our DFT code, HSE06 single point with band energies (2 atoms, 432 k-points, bands at 1 k-point): 4 s on 16 vCPUs (AMD EPYC).", "Our DFT code, r²SCAN single point with band energies (2 atoms, 10×10×10 k-mesh, bands at 4 k-points): 3 s on 4 vCPUs (AMD EPYC).", "Our DFT code, r²SCAN DFPT Γ-point phonons, permittivity and Born charges with their ground state (2 atoms, 432 k-points, further k-points of its own for the field's response): 5 s on 4 vCPUs (AMD EPYC).", "pydefect, finite-size charge corrections, 15 runs: 2 to 3 s each on 4 vCPUs (AMD EPYC), summing to 34 s.", "Its runs, timed or not, include those on the perfect crystal, and the semilocal search for the defect's structures."]}}